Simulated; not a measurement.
{"formula": "Mg4TeSe3", "space_group": "R3m", "property": "point defect", "of": {"defect": "Te vacancy"}, "method": {"name": "HSE06 supercell at one k-point, with the atoms held where r²SCAN+rVV10 left them after a search in PBEsol, and corrected for its size", "program": "VASP 6.6.1, with our DFT code for the band gap and the permittivities, and pydefect 0.10.1 for the correction", "known_error": "Seven anion vacancies' levels were 0.5 eV from measured ones on average."}, "notes": ["Charges from +2 to −2 were calculated, in a supercell of 56 atoms whose images lie 11.3 Å apart. There, at one mean-value k-point, away from Γ, VASP relaxed 14 defect structures with PBEsol, and then, with r²SCAN+rVV10, the best at each charge that the defect held. A relaxation stops, often at its first step in the second functional, once it is predicted to gain under 4 meV more in the first or 8 meV in the second, and that gain is counted. One that runs out of steps may have up to 50 meV left. The size correction (after Kumagai and Oba) uses a static permittivity of 6.9.", "The remaining notes are on the crystal's structure and ground state.", "The gap in r²SCAN+rVV10 is typically 20 to 30% too narrow, by our tests.", "With spin–orbit coupling a gap in r²SCAN+rVV10 is usually too narrow, so it needn't be nearer the real one than the gap without."], "caution": "Some of these results are doubtful; see the notes after them.", "values": {"host_band_gap_eV": 2.46, "stable_charges": [2, 0], "further_charges_may_be_stable": true, "transition_levels": [{"charges": "+2/0", "above_valence_band_eV": 0.93, "below_conduction_band_eV": 1.53}]}, "structure": {"cell": {"a": 4.278, "c": 42.023}, "sites": [["Mg", "3a", 0, 0, 0], ["Mg", "3a", 0, 0, 0.2403], ["Mg", "3a", 0, 0, 0.4936], ["Mg", "3a", 0, 0, 0.7467], ["Te", "3a", 0, 0, 0.3065], ["Se", "3a", 0, 0, 0.0611], ["Se", "3a", 0, 0, 0.5547], ["Se", "3a", 0, 0, 0.8078]], "relaxed_in": "r²SCAN+rVV10", "starting_structure": "a calculated one, made by putting other elements into a structure from the Materials Project or the Crystallography Open Database and relaxing it with the learned potential PET-OMat"}, "ground_state": {"method": "r²SCAN+rVV10", "program": "our DFT code", "energy_above_hull_meV_per_atom": 37, "magnetic_order": "none"}, "notes_on_the_results": {"notes": ["VASP then ran HSE06 on four of the defect's structures and on the perfect cell, with the atoms held. Those are the states that were stable in r²SCAN or might become so, and the hybrid hasn't tested any other charge. The valence-band top is the perfect cell's highest level, moved by r²SCAN's step from its k-point to the true top, and the gap of 2.5 eV is HSE06's by our DFT code. These values leave out spin–orbit coupling, which narrows the ground state's gap by 0.27 eV.", "As the Fermi level rises through the gap, the defect's charge goes from +2 to 0. (+2/0) lies 0.93 eV above the valence-band top and 1.53 eV below the conduction-band bottom. It takes more than one electron at once, but there the charge +1 lies 0.07 eV higher, so near that a negative U isn't shown. No negative state was found to be stable in the gap (though the crossing (0/−1) lies only 0.14 eV inside the conduction band).", "Counting from the valence-band top, the study from r²SCAN+rVV10's energies, in the same gap, has (+2/+1) at 0.79 eV; (+1/0) at 0.86 eV.", "At a charge of +2, its 4 nearest Mg (at first 2.72 to 2.78 Å away) move about 0.55 Å outwards. At a charge of 0, its 4 nearest Mg (at first 2.72 to 2.78 Å away) move by up to 0.2 Å outwards and 0.5 Å inwards.", "HSE06 often makes so wide a gap too narrow, by a few tenths of an eV or, in the widest, by over 2 eV, so levels may lie further from one edge or both than is given, and one just inside the true gap may be missed."]}, "run_times": {"this_property": ["Our DFT code, r²SCAN single point, 2 runs (8 atoms): 5 s (49 k-points) and 6 s (196 k-points) on 4 vCPUs (AMD EPYC 9R45).", "Our DFT code, r²SCAN single point with band energies, 3 runs (8 atoms): from 6 s (49 k-points, bands at 8 k-points) to 15 s (49 k-points, bands at 41 k-points) on 4 vCPUs, summing to 30 s.", "Our DFT code, HSE06 single point with band energies (8 atoms, 49 k-points, bands at 1 k-point): 48 s on 16 vCPUs (Intel Xeon).", "Our DFT code, r²SCAN DFPT Γ-point phonons, permittivity and Born charges with their ground state (8 atoms, 100 k-points, further k-points of its own for the field's response): 5 s on one H100 GPU.", "pydefect, finite-size charge corrections, 17 runs: 2 to 4 s each on 4 vCPUs, summing to 43 s.", "Its runs, timed or not, include those on the perfect crystal, and the semilocal search for the defect's structures."]}}